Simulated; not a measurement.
{"formula": "CsSrMn2I8", "space_group": "P-3", "property": "electric field gradients and quadrupole couplings", "method": {"name": "r²SCAN+U+rVV10 (U = 1.7 eV on Mn)", "program": "dft", "known_error": "In our tests on 74 crystals, none a known magnet or with a U, 83 quadrupole couplings lay typically 10% from the measured ones, but small ones can be far off, and in four salts with nearly degenerate d orbitals Fe's Mössbauer splittings were mostly 1.6 to 3 times too large."}, "notes": ["The gradients are for atoms at rest. Vzz is the tensor's principal value of largest size. A coupling is the size of eQVzz/h, for the isotope's tabulated quadrupole moment Q (Stone, IAEA, INDC(NDS)-0833, 2021). A site's number counts its element's sites in the structure's order.", "Spin–orbit coupling is left out, which can move the gradients at and beside I. In our tests it moved some heavy elements' by next to nothing, and Bi's in Bi₂Se₃ by over half.", "The gradients are those of the magnetic state, whose order, uneven filling of the orbitals or slight distortion can give a site a gradient or an asymmetry that the structure's symmetry forbids. Where it makes a site's atoms differ, the largest is given. An NQR line leaves out the hyperfine field of that order, which would split it.", "The remaining notes are on the crystal's structure and ground state.", "r²SCAN+U+rVV10 can choose the wrong magnetic order, or give one to a crystal that really has none."], "caution": "Some of these results are doubtful; see the notes after them.", "structure": {"cell": {"a": 7.419, "c": 10.914}, "sites": [["Cs", "1a", 0, 0, 0], ["Sr", "1b", 0, 0, 0.5], ["Mn", "2d", "1/3", "2/3", 0.2409], ["I", "2d", "1/3", "2/3", -0.0032], ["I", "6g", 0.0215, 0.3521, 0.6853]], "relaxed_in": "r²SCAN+U+rVV10 (U = 1.7 eV on Mn)", "starting_structure": "a calculated one from the Alexandria database"}, "values": {"sites": {"Cs": {"Vzz_1e21_V_per_m2": 0.16, "asymmetry": 0.0, "isotope": "133Cs", "quadrupole_coupling_size_MHz": 0.013, "highest_NQR_line_MHz": 0.003}, "Sr": {"Vzz_1e21_V_per_m2": -1.75, "asymmetry": 0.0, "isotope": "87Sr", "quadrupole_coupling_size_MHz": 12.9, "highest_NQR_line_MHz": 2.15}, "Mn": {"Vzz_1e21_V_per_m2": -0.83, "asymmetry": 0.0, "isotope": "55Mn", "quadrupole_coupling_size_MHz": 6.65, "highest_NQR_line_MHz": 2.0}, "I1": {"Vzz_1e21_V_per_m2": 8.34, "asymmetry": 0.0, "Vzz_axis": "along c (towards a neighbouring Mn)", "isotope": "127I", "quadrupole_coupling_size_MHz": 139, "highest_NQR_line_MHz": 41.6}, "I2": {"Vzz_1e21_V_per_m2": 23.1, "asymmetry": 0.42, "Vzz_axis": "towards a neighbouring Mn", "isotope": "127I", "quadrupole_coupling_size_MHz": 384, "highest_NQR_line_MHz": 112}}}, "ground_state": {"method": "r²SCAN+U+rVV10", "program": "dft", "energy_above_hull_meV_per_atom": 107, "magnetic_order": "ferromagnetic", "kind_of_order_is_decided_in_this_method": false}, "notes_on_the_results": {"notes": ["By Löwdin's projections, I1's p orbital along the axis of Vzz holds 1.77 electrons, and the two across it 1.81 each on average; I2's p orbital along the axis of Vzz holds 1.72 electrons, and the two across it 1.85 each on average. These counts move charge from anions to cations, so they compare only between sites with like neighbours, and to about 0.03 electron. In our tests an imbalance of under 0.2 electron followed the gradient poorly.", "At Cs, Sr and Mn, a coarser mesh of k-points may change the gradient by up to a quarter, or by 0.04 × 10²¹ V/m² where it is small.", "The remaining notes are on the crystal's structure and ground state.", "The magnetic order is undecided, since the lowest states are too close to rank with confidence.", "The electrons with a U may settle in several states, and this is the lowest that a search found in this cell.", "The ground state's Fermi level lies about 0.2 eV below a gap of about 3.3 eV, with 1 hole between them for every 12 atoms.", "The crystal comes out as a metal with its U, which suits insulators: a U favours moments, and an order of charges or orbitals that would open a gap can be missed."]}, "run_times": {"this_property": ["r²SCAN+U+rVV10 single point with electric field gradients, 2 runs (12 atoms, spin-polarised): 96 s (192 k-points) and 2.0 min (375 k-points) on 16 vCPUs (Intel Xeon).", "r²SCAN+U+rVV10 single point (12 atoms, 192 k-points, spin-polarised): 1.7 min on 16 vCPUs (Intel Xeon).", "Together these used 84 vCPU-minutes."]}}